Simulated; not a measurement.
{"property": "capture of carriers at a defect's level", "host": "wurtzite GaN", "formula": "GaN", "space_group": "P6_3mc", "defect": "Re on a site of Ga", "symbol": "Re_Ga", "level": "(+4/+3)", "series": ["Capture at the levels of Re_Ga in wurtzite GaN", "Capture at the (+4/+3) level of Re_Ga in wurtzite GaN, alone and with a neighbouring defect", "Capture at the (+4/+3) level of defects on a site of Ga in wurtzite GaN", "Capture at the (+4/+3) level of Re on a cation's site, in several hosts"], "method": "Every value is calculated by DFT, and not measured, in our plane-wave PAW DFT code. Each is under its method's name: the screened hybrid HSE06; DD-r²SCAN, which is r²SCAN with a share of 1/ε∞ = 0.184 of unscreened exact exchange; the middle-range hybrid HISS; or plain r²SCAN, whose gap is too narrow. The cell has 156 sites, on r²SCAN's lattice, with one mean-value k-point and smooth cutoffs centred on 480 eV (HSE06 and HISS) and 510 eV (DD-r²SCAN and r²SCAN). Each charge's start came from a search of many sites, shapes and spins in r²SCAN and HSE06. HSE06 relaxed those starts. To find two states that a downhill path joins, one charge's structure is then given the other charge and relaxed. Each method relaxed both states at those spins, and followed each along the line through the minima, with closed shells kept unpolarised. Lower electronic states were searched for at both minima's structures, and not at the other points. The points take a looser SCF tolerance than the default, which moved a test's energy by under 0.2 meV. Where the carrier leaves its orbital on the defect, the difference of the two curves is extended as a straight line. Levels have Kumagai and Oba's correction (Phys. Rev. B 89, 195205), and count from that method's own band edges. The ions beyond the cell are added, as a second vibration that a point charge displaces, to the relaxation energies, Huang–Rhys factors, light, barriers and cross-sections. Cross-sections follow Alkauskas, Yan and Van de Walle (Phys. Rev. B 90, 075202), on each method's anharmonic curves. All take HSE06's electron–phonon coupling with the bands within 26 meV of the edge, uncorrected for the cell's charge, and a point charge's Sommerfeld factor at HSE06's harmonic mean mass. That analysis is by our own code. There is no spin–orbit coupling, dispersion term, vibrational entropy or narrowing of the gap by vibrations.", "lab_check": {"result": "This kind missed most of the marks that were set before it was compared with measurements. Only its levels passed. The figures are HSE06's, mostly for Si, Ge and GaN, and no gate oxide or silicon nitride was checked.", "levels": "Passed in HSE06 and DD-r²SCAN, and missed in the other two. 55 of 57 were found, and missed by 0.13 eV on average (10% of the gap), and by up to 0.67. DD-r²SCAN's missed by 0.13, HISS's by 0.18 and r²SCAN's by 0.28. Differences within a host missed by 0.14 eV, which is 90% of their mean size, though those over 0.2 eV had the right sign in 93% of pairs. The only three in oxides (Ga₂O₃ and ZnO) were all about 0.4 eV too shallow (34 to 71% of their depth). HSE06's gaps of GaN and AlN are 8% too narrow, and the other hybrids' 5 to 16% too wide. Oxides' gaps may be further off.", "relaxation_energies": "Missed. 20 were too large by 0.17 eV on average (53% of the measured mean), as an offset and not a factor, and the other hybrids' were larger still. In GaN about 0.07 eV of that comes from how the measured ones are defined. Changes within a host were good to 28%, and those over 0.1 eV had the right sign in 96% of pairs. Ten phonon energies were 37% too low, largely as they leave out the ions beyond the cell.", "light": "Missed. All 16 energies were too low, by 0.45 eV on average (17%; DD-r²SCAN's missed by 12% and HISS's by 11%) and by up to 1.3 in ZnO, though changes over 0.2 eV within a host all had the right sign. Ten widths in GaN were within 11% on average, but their order was unreliable.", "cross_sections": "Missed badly. 30 of 44 got a value. The 16 that release under three times their relaxation energy were off by a median factor of 10, and by up to 10⁵. The other 14 were off by a median factor of about 6,000, and by up to 10¹⁰ or more, nearly all too low, as were all 7 at attractive centres.", "barriers": "Missed. The cross-sections' own had a value for only 11, which missed by 0.02 eV on average, or as much as their size. Of the 16 classical barriers on the curves, 8 were under 0.1 eV, and the rest were 0.12 to 2.3 eV. So a high barrier or a small cross-section here doesn't show that the real capture is slow."}, "known_error": "A random sample, of 69 levels of 25 defects, was repeated in HSE06 in a cell about twice as large, at one k-point. In gaps over 2 eV the levels moved by 0.3% of the gap on average, the relaxation energies by 1.5% of their mean and the barriers by 5% of theirs. In narrower gaps those were 1.3%, 7% and 27%, the last mostly in a few cases. Cross-sections typically moved under twofold, but at worst by over 10⁵ (in Ge). By the later, fuller set of those repeats, about one in nine distances between the minima, and one in seven Huang–Rhys factors, moved by 10% or more. Searching 26 crossings in all coordinates changed their barriers by about 20% of their mean, and lowered 5 by over 0.1 eV. In a small cell, VASP's HSE06 repeated 172 sums of the two relaxation energies to 0.3% of their mean in the wider gaps, and to 0.5% in the narrower. In one more it ended in another electronic state, and was 55% higher. A barrier that rests on an extended curve is rough. Searching 47 defects again, with three times the random moves, found a state that was over 0.1 eV lower at 5 of their 154 stable charges (3%), all in oxides.", "definitions": "Q is the mass-weighted distance along the straight line from the higher charge's minimum (x = 0) to the lower's (x = 1). A charge's relaxation energy is its energy at the other's structure above its own minimum. Its phonon energy is from the cell's curvature along Q about that minimum, and its Huang–Rhys factor counts the phonons in its relaxation. A barrier on the curves is the least classical energy at which the two states meet, with the carrier at its band's edge. Tunnelling or a crossing off the line can make a real activation energy far lower, and a repulsive centre's field adds to it. Marcus's is (released − λ)²/4λ, for the mean relaxation energy λ, where the two are within twofold. A capture is inverted if it releases more than the final charge's relaxation energy. Light's energies are vertical ones, between the level and that band's edge. They're given where they lie in the gap and both charges keep the carrier on the defect, and don't show that it glows. A width is at half height, for a Gaussian. It takes one vibration along the line for all those in the cell, and so is narrower than they would give wherever soft and stiff ones both take part. A cross-section is for direct capture by many phonons alone, into one final structure, and is the coefficient over √(3kT/m), with the density-of-states mass. It leaves out capture through excited or hydrogen-like states, other vibrations, Auger capture and light, so a real one can be far larger. The carrier is taken to be in its band, though many oxides trap holes by themselves. A host's atom between the sites, with an empty site beside it, has sometimes just swung aside by about 1 Å, with its bonds whole. A small v is a vacancy.", "notes_with_values_in_HSE06_unless_they_name_another_method": ["Some of these results are doubtful; see the notes after them."], "band_gap_eV": {"HSE06": 3.21, "DD-r²SCAN": 3.69, "HISS": 4.06, "r²SCAN": 2.36}, "level_above_valence_band_eV": {"HSE06": 0.2, "DD-r²SCAN": 0.36, "HISS": 0.38, "r²SCAN": -0.2}, "distance_between_the_minima_u½Å": {"HSE06": 1.42, "DD-r²SCAN": 1.42, "HISS": 1.51, "r²SCAN": 1.31}, "longest_move_of_an_atom_Å": {"HSE06": 0.07, "DD-r²SCAN": 0.06, "HISS": 0.07, "r²SCAN": 0.06}, "part_of_each_relaxation_energy_from_ions_beyond_the_cell_eV": 0.14, "states": [{"charge": 4, "net_spin_μB": 0, "structure_in_HSE06": "One Re lies on a 4-fold site of Ga, with 4 N at 1.81 to 1.82 Å.", "relaxation_energy_eV": {"HSE06": 0.6, "DD-r²SCAN": 0.61, "HISS": 0.69, "r²SCAN": 0.51}, "phonon_energy_meV": {"HSE06": 44, "DD-r²SCAN": 45, "HISS": 45, "r²SCAN": 43}, "Huang_Rhys_factor": {"HSE06": 12.0, "DD-r²SCAN": 12.0, "HISS": 14.0, "r²SCAN": 10.0}}, {"charge": 3, "net_spin_μB": 1, "structure_in_HSE06": "One Re lies on a 4-fold site of Ga, with 4 N at 1.85 to 1.87 Å.", "relaxation_energy_eV": {"HSE06": 0.62, "DD-r²SCAN": 0.64, "HISS": 0.72, "r²SCAN": 0.55}, "phonon_energy_meV": {"HSE06": 45, "DD-r²SCAN": 46, "HISS": 46, "r²SCAN": 44}, "Huang_Rhys_factor": {"HSE06": 12.0, "DD-r²SCAN": 12.0, "HISS": 14.0, "r²SCAN": 11.0}}], "electron_capture": {"reaction": "Re_Ga(+4) + e⁻ → Re_Ga(+3)", "centre": "attractive", "energy_released_eV": {"HSE06": 3.02, "DD-r²SCAN": 3.33, "HISS": 3.68, "r²SCAN": 2.56}, "barrier_rests_on_an_extended_curve_in": "HSE06, DD-r²SCAN, HISS and r²SCAN", "barrier_on_the_curves_eV": {"DD-r²SCAN": "over 2.5", "HISS": "over 2.5"}, "Marcus's_barrier_eV": {"HSE06": 2.36, "DD-r²SCAN": "over 2.5", "HISS": "over 2.5", "r²SCAN": 1.96}, "emitted_light_eV": {"HSE06": 2.39, "DD-r²SCAN": 2.69, "HISS": 2.97, "r²SCAN": 2.01}, "its_width_at_0_K_eV": {"HSE06": 0.44, "DD-r²SCAN": 0.45, "HISS": 0.46, "r²SCAN": 0.42}, "doubts_on_the_cross_section": "In HSE06 the capture releases over three times its relaxation energy, where one vibration gives far too little, and other routes usually take over. An attractive centre often captures much faster through its hydrogen-like states.", "direct_multiphonon_cross_section_at_300_K_cm²": {"HSE06": "under 1e-24", "DD-r²SCAN": "under 1e-24", "HISS": "under 1e-24", "r²SCAN": "under 1e-24"}, "in_HSE06": {"coupling_eV_per_u½Å": 0.011, "coupling_taken_at": "Re_Ga(+3)", "Sommerfeld_factor_at_300_K": 29.0}}, "hole_capture": {"reaction": "Re_Ga(+3) + h⁺ → Re_Ga(+4)", "centre": "repulsive", "energy_released_eV": {"HSE06": 0.2, "DD-r²SCAN": 0.36, "HISS": 0.38, "r²SCAN": -0.2}, "barrier_on_the_curves_eV": {"HSE06": 0.07, "DD-r²SCAN": 0.03, "HISS": 0.04}, "Marcus's_barrier_eV": {"HSE06": 0.07, "DD-r²SCAN": 0.03, "HISS": 0.04, "r²SCAN": 0.25}, "absorbed_light_that_frees_the_carrier_eV": {"HSE06": 0.82, "DD-r²SCAN": 1.0, "HISS": 1.09, "r²SCAN": 0.35}, "doubts_on_the_cross_section": "The coupling along the line is very weak, as it is where symmetry forbids it, so other vibrations, or a band just past the edge, may carry the capture. The coupling is that of one of several orbitals of nearly the same energy, so the carrier's own may differ. A point charge overstates the repulsion of so heavy or weakly screened a carrier.", "direct_multiphonon_cross_section_at_300_K_cm²": {"HSE06": "under 1e-24", "DD-r²SCAN": 3.5e-24, "HISS": 2.5e-24, "r²SCAN": "under 1e-24"}, "in_HSE06": {"coupling_eV_per_u½Å": 0.001, "coupling_taken_at": "Re_Ga(+4)", "Sommerfeld_factor_at_300_K": 1.5e-06}}, "agreement_between_methods": {"the_level_lies": {"in the gap's lower half": "HSE06, DD-r²SCAN and HISS", "outside the gap": "r²SCAN"}, "the_lower_barrier_on_the_curves_is": {"the hole's": "HSE06, DD-r²SCAN, HISS and r²SCAN"}, "the_electron's_capture_is": {"inverted": "HSE06, DD-r²SCAN, HISS and r²SCAN"}, "the_hole's_capture_is": {"not inverted": "HSE06, DD-r²SCAN, HISS and r²SCAN"}, "range_of_λ_among_the_hybrids_as_percent_of_its_mean": 14}, "atoms_in_HSE06": {"orbital_that_takes_the_carrier": "By Löwdin's projections at x = 0.5 and one k-point, which can make like atoms differ, it has 49% on Re1 (mostly d), 8% on N1 (mostly p), 6% on N4 (mostly p), 6% on N3 (mostly p) and 6% on N2 (mostly p), and 2% on the half of the atoms that is furthest from the defect.", "bonds_and_near_distances_that_change_most_Å_from_+4_to_+3": ["Ga1–N4 2.162 → 2.059", "N1–Ga4 2.157 → 2.075", "N2–Ga3 2.128 → 2.048", "N3–Ga2 2.128 → 2.049", "N1–Ga5 2.156 → 2.084", "N1–Re1 1.807 → 1.870"], "columns": "atom | place at x = 0, in Å from the defect's middle | move to x = 1, in Å | moments at x = 0 and 1, in μB | Bader charges likewise", "nearest_atoms": ["Re1 | 0.00 0.00 0.00 | 0.01 0.00 -0.02 | 0.00 0.63 | 2.43 2.23", "N1 | 0.00 0.00 1.81 | 0.00 0.00 0.05 | 0.00 0.06 | -1.39 -1.47", "N2 | 1.49 -0.86 -0.57 | 0.04 -0.05 0.02 | 0.00 0.04 | -1.42 -1.47", "N3 | 0.00 1.72 -0.57 | -0.04 0.05 -0.01 | 0.00 0.04 | -1.42 -1.47", "N4 | -1.49 -0.86 -0.57 | -0.04 0.00 -0.05 | 0.00 0.05 | -1.42 -1.48", "Ga1 | -1.61 -0.93 -2.73 | 0.00 0.00 0.05 | 0.00 0.02 | 1.70 1.70", "Ga2 | -1.70 2.83 0.06 | 0.02 -0.02 0.00 | 0.00 0.02 | 1.69 1.69", "Ga3 | 1.60 -2.89 0.06 | 0.00 0.03 -0.01 | 0.00 0.01 | 1.69 1.69", "Ga4 | -1.71 -0.99 2.66 | 0.06 0.03 -0.02 | 0.00 0.02 | 1.69 1.69", "Ga5 | 0.00 1.98 2.66 | 0.01 -0.05 -0.02 | 0.00 0.01 | 1.69 1.69"]}, "curves_in_HSE06": {"columns": "x | Q in u½Å | the cell's energy in eV above its own minimum, of Re_Ga(+4) | of Re_Ga(+3). Brackets mark a point that the curve leaves out, as one charge's electrons are changing their state there or before it, and a dash one that wasn't obtained.", "points": ["-2.30 | -3.26 | 2.607 | –", "-1.70 | -2.41 | 1.405 | –", "-1.12 | -1.59 | 0.605 | –", "-0.55 | -0.78 | 0.143 | (1.075)", "0.00 | 0.00 | 0.000 | 0.480", "0.25 | 0.35 | 0.029 | 0.271", "0.50 | 0.71 | 0.115 | 0.121", "0.75 | 1.06 | 0.258 | 0.030", "1.00 | 1.42 | 0.457 | 0.000", "1.54 | 2.18 | 1.068 | 0.141", "2.11 | 2.99 | 1.974 | 0.603", "2.68 | 3.80 | (3.102) | 1.403", "3.28 | 4.66 | (4.329) | 2.590"]}, "host_crystal": {"primitive_cell_Å": ["3.1839 0.0000 0.0000", "-1.5920 2.7574 0.0000", "0.0000 0.0000 5.1846"], "supercell_matrix": [[3, -1, 1], [-2, -3, 2], [1, -2, -2]], "nearest_image_Å": 12.6, "means_over_directions_in_r²SCAN": {"optical_permittivity": 5.43, "static_permittivity": 9.95, "mean_longitudinal_optical_phonon_meV": 91}, "masses_of_one_band_and_valley_in_HSE06": {"electron": {"density_of_states": 0.2, "harmonic_mean": 0.2}, "hole": {"density_of_states": 1.4, "harmonic_mean": 0.51}}}, "notes_on_the_results": {"notes_with_values_in_HSE06_unless_they_name_another_method": ["In HSE06, DD-r²SCAN, HISS and r²SCAN the charge correction of Re_Ga(+4) is large or fits poorly, so the level is less sure.", "In r²SCAN the level lies outside the gap, so one of the two charges would give up its carrier to a band."]}, "run_times": ["HSE06 relaxation and search for lower electronic states in our DFT code, 3 runs (156 atoms): 20 to 44 s each on one H100.", "HSE06 in our DFT code: both charges' relaxations, the points of both curves, and the searches for lower electronic states (156 atoms): 224 s on one H100.", "HSE06 relaxation of the perfect supercell, and band edges in the primitive cell, in our DFT code (156 atoms): 19 s on one H200.", "HSE06 electron–phonon couplings with the band edges in our DFT code (156 atoms): 144 s on one H100.", "DD-r²SCAN in our DFT code: both charges' relaxations, the points of both curves, and the searches for lower electronic states (156 atoms): 279 s on one H100.", "DD-r²SCAN relaxation of the perfect supercell, and band edges in the primitive cell, in our DFT code (156 atoms): 17 s on one H200.", "HISS in our DFT code: both charges' relaxations, the points of both curves, and the searches for lower electronic states (156 atoms): 264 s on one H100.", "HISS relaxation of the perfect supercell, and band edges in the primitive cell, in our DFT code (156 atoms): 28 s on one H200.", "r²SCAN in our DFT code: both charges' relaxations, the points of both curves, and the searches for lower electronic states (156 atoms): 867 s on 32 vCPUs (AMD EPYC 9755).", "r²SCAN relaxation of the perfect supercell, and band edges in the primitive cell, in our DFT code (156 atoms): 12 s on one H200."]}